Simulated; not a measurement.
{"material": "amorphous Si₁O₁.₂₂N₀.₅₂ on Ga₂AsSb", "family": "amorphous insulators on silicon, germanium and other cubic channels", "design": {"channel": "Ga2AsSb", "host": "Si", "guest": null, "share": 0.3, "nitrogen": 0.3}, "what": "one periodic stack of amorphous Si₁O₁.₂₂N₀.₅₂ and Ga₂AsSb(001), with two interfaces", "formula": "Ga48As20N36O82Sb20Si62", "method": "A stack is periodic, with two abrupt interfaces on Ga₂AsSb(001), and has no native oxide, interlayer, hydrogen or fixed charge. Both of the channel's faces end in Ga. The insulator has just enough extra anions to take the electrons of the faces' cut bonds. The channel is an unstrained, ordered cell of eight atoms, and not a random alloy. The insulator was melted and quenched between the faces by the learned potential PET-MAD, with every mass set to 25 u, under restraints that keep the channel whole, its back bonds free of anions, the anions apart and the film unpolarised. Then r²SCAN relaxed it for up to about eight steps at one k-point, with the channel's inner planes held, and lined up the two sides by the potentials at their atoms. The insulator's edges are medians over 6 cells of the glass alone, which PET-MAD quenched and r²SCAN relaxed. They are from PBE0 with 1/ε∞ of exact exchange, in one snapshot of PET-MAD's zero-point and 300 K vibrations. The channel's edges are HSE06's at r²SCAN's lattice, with the valence edge raised as spin–orbit coupling raises r²SCAN's. The code is our DFT code, but for the channel's lattice and spin–orbit shift and the glass's ε∞, which are VASP's.", "check_against_measurements": {"summary": "This method failed its check, against internal photoemission from one group on 12 channels and photoemission from seven groups on silicon. Between channels, a change in the insulator's conduction edge over the channel's valence edge was 0.68 eV off (root mean square), where 0.5 was allowed and predicting no change gives 0.70. A change of insulator was 0.69 eV off for electrons, against 0.64, and 0.87 for holes, against 0.92. Without silica, both were about twice as far off as predicting no change. Against internal photoemission, the conduction edges of insulators other than silica lay 0.5 eV too low on silicon, on average, and 0.5 eV too high on germanium. Barriers for holes were 0.7 eV too high on average, and Al₂O₃'s and HfO₂'s on silicon 0.9 to 2.3 eV too high. Nine of the alloy channels weren't compared, SiGe among them. The channel's gap, which the barrier for electrons subtracts, is unchecked, as are the density, the permittivity and the bonds.", "properties": {}}, "caveats": ["The potential feels no long-range field, and it sets where the ions near the interface end up, and so the interface's dipole. Melting eight pairs again in r²SCAN moved their mean barriers by up to 0.7 eV, and the standard errors leave that out.", "A stack has a gap if r²SCAN gives it over 0.3 eV at its one k-point. The others are averaged in, and the mean is unsound if they are the majority.", "By our own rule, a cell is partly crystallised if its cations' strongest Bragg peak is over half a perfect crystal's. Glassy ones have 0.15 to 0.4 of it, and some lie between.", "The hybrid's gaps of these glasses can miss those of real films by about 2 eV either way. Silica's is 9.9 eV against a measured 8.9 (Afanas'ev and Stesmans, 2000)."], "this_stack": {"electron_barrier_ev": 4.237, "hole_barrier_ev": 1.934, "r2scan_gap_at_one_k_point_ev": 0.508}, "mean_of_all_stacks": {"electron_barrier_ev": 3.509, "hole_barrier_ev": 2.662, "percent_with_a_gap": 60.0}, "partly_crystallised": false, "strongest_bragg_peak_of_the_cations": 0.259, "mean_atom_of_the_channel_faces": {"bonds_to_insulator_anions": 1.688, "bonds_to_insulator_cations": 0.25, "bonds_along_the_face": 0.0, "share_with_under_four_bonds": 0.375}, "largest_force_left_ev_angstrom": 0.101, "quench_ps": 13.8, "structure_from_learned_potential": {"lattice_angstrom": [[11.814, 0.0, 0.0], [0.0, 11.814, 0.0], [0.0, 0.0, 33.724]], "sites_fractional": [["Ga", 0.0392, 0.0072, 0.431], ["Ga", 0.2436, 0.273, 0.4312], ["Ga", 0.0046, 0.4852, 0.4195], ["Ga", 0.251, 0.7707, 0.435], ["Ga", 0.451, 0.9552, 0.453], ["Ga", 0.7446, 0.2785, 0.4408], ["Ga", 0.4921, 0.4714, 0.4301], ["Ga", 0.7601, 0.794, 0.4397], ["As", 0.1305, 0.3725, 0.3811], ["Sb", 0.3711, 0.1138, 0.4004], ["As", 0.126, 0.8679, 0.388], ["Sb", 0.3788, 0.63, 0.3937], ["As", 0.6221, 0.3628, 0.3904], ["Sb", 0.8811, 0.1375, 0.3973], ["As", 0.6137, 0.8842, 0.3989], ["Sb", 0.8621, 0.6327, 0.3958], ["Ga", 0.0064, 0.243, 0.3463], ["Ga", 0.2425, 0.0035, 0.35], ["Ga", 0.0041, 0.7443, 0.3488], ["Ga", 0.2492, 0.5105, 0.3471], ["Ga", 0.4993, 0.2349, 0.3508], ["Ga", 0.7432, 0.0059, 0.3532], ["Ga", 0.5159, 0.7524, 0.351], ["Ga", 0.7366, 0.5002, 0.3499], ["As", 0.125, 0.125, 0.3065], ["Sb", 0.375, 0.375, 0.3065], ["As", 0.125, 0.625, 0.3065], ["Sb", 0.375, 0.875, 0.3065], ["As", 0.625, 0.125, 0.3065], ["Sb", 0.875, 0.375, 0.3065], ["As", 0.625, 0.625, 0.3065], ["Sb", 0.875, 0.875, 0.3065], ["Ga", 0.0087, 0.0, 0.2627], ["Ga", 0.2413, 0.25, 0.2627], ["Ga", 0.0087, 0.5, 0.2627], ["Ga", 0.2413, 0.75, 0.2627], ["Ga", 0.5087, 0.0, 0.2627], ["Ga", 0.7413, 0.25, 0.2627], ["Ga", 0.5087, 0.5, 0.2627], ["Ga", 0.7413, 0.75, 0.2627], ["As", 0.125, 0.375, 0.2189], ["Sb", 0.375, 0.125, 0.2189], ["As", 0.125, 0.875, 0.2189], ["Sb", 0.375, 0.625, 0.2189], ["As", 0.625, 0.375, 0.2189], ["Sb", 0.875, 0.125, 0.2189], ["As", 0.625, 0.875, 0.2189], ["Sb", 0.875, 0.625, 0.2189], ["Ga", 0.0087, 0.25, 0.1751], ["Ga", 0.2413, 0.0, 0.1751], ["Ga", 0.0087, 0.75, 0.1751], ["Ga", 0.2413, 0.5, 0.1751], ["Ga", 0.5087, 0.25, 0.1751], ["Ga", 0.7413, 0.0, 0.1751], ["Ga", 0.5087, 0.75, 0.1751], ["Ga", 0.7413, 0.5, 0.1751], ["As", 0.125, 0.125, 0.1314], ["Sb", 0.375, 0.375, 0.1314], ["As", 0.125, 0.625, 0.1314], ["Sb", 0.375, 0.875, 0.1314], ["As", 0.625, 0.125, 0.1314], ["Sb", 0.875, 0.375, 0.1314], ["As", 0.625, 0.625, 0.1314], ["Sb", 0.875, 0.875, 0.1314], ["Ga", 0.0084, 0.0006, 0.0888], ["Ga", 0.2512, 0.2409, 0.0869], ["Ga", 0.0282, 0.489, 0.0891], ["Ga", 0.248, 0.739, 0.0874], ["Ga", 0.5149, 0.9988, 0.0863], ["Ga", 0.7368, 0.25, 0.0858], ["Ga", 0.5144, 0.4965, 0.0863], ["Ga", 0.7323, 0.7555, 0.0886], ["As", 0.1468, 0.3676, 0.0418], ["Sb", 0.4043, 0.1451, 0.0402], ["As", 0.1367, 0.8843, 0.0484], ["Sb", 0.3805, 0.6084, 0.0383], ["As", 0.6389, 0.3863, 0.0399], ["Sb", 0.8636, 0.1127, 0.0422], ["As", 0.6419, 0.8859, 0.0421], ["Sb", 0.8889, 0.6277, 0.0556], ["Ga", 0.9776, 0.2806, 0.0129], ["Ga", 0.2939, 0.9753, 0.014], ["Ga", 0.019, 0.7515, 0.0132], ["Ga", 0.2991, 0.4452, 0.9891], ["Ga", 0.5515, 0.2699, 0.9856], ["Ga", 0.7721, 0.0951, 0.9701], ["Ga", 0.4849, 0.789, 0.0126], ["Ga", 0.8011, 0.4945, 0.0037], ["N", 0.445, 0.3828, 0.8763], ["Si", 0.5547, 0.741, 0.8969], ["Si", 0.1181, 0.7201, 0.9223], ["O", 0.9383, 0.29, 0.5003], ["Si", 0.4024, 0.8601, 0.5957], ["N", 0.49, 0.4994, 0.4873], ["O", 0.0502, 0.725, 0.9635], ["O", 0.5436, 0.1164, 0.6889], ["O", 0.112, 0.3932, 0.5409], ["Si", 0.9829, 0.465, 0.6331], ["Si", 0.4299, 0.658, 0.8266], ["O", 0.9849, 0.9709, 0.9234], ["O", 0.0964, 0.606, 0.531], ["Si", 0.2384, 0.4786, 0.8288], ["O", 0.6236, 0.8298, 0.8694], ["Si", 0.0493, 0.8265, 0.5516], ["Si", 0.432, 0.2516, 0.5441], ["O", 0.3494, 0.1474, 0.5578], ["Si", 0.1295, 0.2707, 0.889], ["O", 0.4428, 0.0741, 0.8936], ["Si", 0.0869, 0.8125, 0.6412], ["O", 0.6231, 0.468, 0.9204], ["Si", 0.7728, 0.4435, 0.5147], ["Si", 0.0341, 0.6259, 0.6925], ["O", 0.9825, 0.8417, 0.7801], ["Si", 0.6095, 0.5819, 0.6632], ["Si", 0.2681, 0.2719, 0.7709], ["Si", 0.2323, 0.3979, 0.5667], ["N", 0.3418, 0.8512, 0.4722], ["O", 0.1067, 0.5935, 0.9059], ["Si", 0.1027, 0.4522, 0.7552], ["Si", 0.2228, 0.1504, 0.5784], ["N", 0.0572, 0.4685, 0.4697], ["N", 0.8088, 0.3283, 0.9062], ["N", 0.9286, 0.9787, 0.7133], ["Si", 0.8704, 0.3229, 0.7573], ["O", 0.346, 0.9036, 0.5539], ["O", 0.8192, 0.8258, 0.487], ["Si", 0.6136, 0.7326, 0.5864], ["Si", 0.8276, 0.4371, 0.6784], ["Si", 0.2897, 0.8281, 0.5187], ["O", 0.916, 0.1108, 0.6446], ["Si", 0.4187, 0.1859, 0.6956], ["O", 0.1914, 0.3524, 0.7425], ["O", 0.6839, 0.5437, 0.5255], ["Si", 0.3545, 0.3403, 0.9166], ["Si", 0.8289, 0.8177, 0.5357], ["Si", 0.5615, 0.8678, 0.829], ["Si", 0.6083, 0.1256, 0.5038], ["O", 0.9237, 0.1957, 0.7559], ["O", 0.9447, 0.7243, 0.5457], ["O", 0.2448, 0.0408, 0.8518], ["O", 0.117, 0.4458, 0.6351], ["O", 0.2787, 0.9779, 0.9252], ["N", 0.8978, 0.3508, 0.6418], ["N", 0.4052, 0.3044, 0.6719], ["Si", 0.5487, 0.4891, 0.8795], ["Si", 0.7441, 0.4531, 0.8943], ["O", 0.6342, 0.9536, 0.731], ["Si", 0.9809, 0.0522, 0.5376], ["N", 0.1812, 0.3981, 0.8654], ["Si", 0.842, 0.222, 0.6332], ["Si", 0.3606, 0.436, 0.4917], ["O", 0.5929, 0.6341, 0.7078], ["Si", 0.1382, 0.5774, 0.486], ["O", 0.6432, 0.7047, 0.9308], ["O", 0.7122, 0.4906, 0.6633], ["Si", 0.9372, 0.9428, 0.8097], ["N", 0.9326, 0.5371, 0.6741], ["Si", 0.9412, 0.8644, 0.8965], ["Si", 0.299, 0.0613, 0.7399], ["O", 0.4402, 0.1885, 0.8308], ["O", 0.4882, 0.6264, 0.7832], ["O", 0.8071, 0.3591, 0.7164], ["O", 0.7439, 0.9836, 0.6632], ["N", 0.343, 0.3645, 0.5342], ["O", 0.8159, 0.5691, 0.9015], ["O", 0.4988, 0.216, 0.503], ["Si", 0.7782, 0.6733, 0.9316], ["Si", 0.6603, 0.0481, 0.697], ["Si", 0.9276, 0.3294, 0.9385], ["N", 0.1535, 0.2532, 0.4775], ["Si", 0.6695, 0.4152, 0.8026], ["O", 0.1105, 0.8115, 0.5932], ["Si", 0.063, 0.3502, 0.4979], ["O", 0.8884, 0.5151, 0.522], ["Si", 0.3032, 0.0811, 0.8933], ["Si", 0.957, 0.1042, 0.913], ["N", 0.0579, 0.3654, 0.9225], ["Si", 0.208, 0.5515, 0.6379], ["Si", 0.3382, 0.8563, 0.9373], ["O", 0.7795, 0.3364, 0.7929], ["O", 0.6602, 0.5043, 0.7659], ["O", 0.4241, 0.3283, 0.9602], ["O", 0.7537, 0.1314, 0.7181], ["O", 0.1488, 0.8449, 0.5192], ["O", 0.135, 0.6817, 0.4559], ["O", 0.6327, 0.1856, 0.8715], ["O", 0.9595, 0.8793, 0.6433], ["O", 0.4515, 0.8144, 0.9151], ["Si", 0.4129, 0.4411, 0.6804], ["N", 0.3745, 0.8697, 0.9857], ["N", 0.3177, 0.0687, 0.6904], ["Si", 0.546, 0.5613, 0.7464], ["O", 0.8825, 0.1389, 0.5511], ["O", 0.0557, 0.7936, 0.8886], ["Si", 0.6583, 0.245, 0.5764], ["O", 0.1773, 0.8969, 0.6621], ["O", 0.96, 0.5393, 0.5932], ["N", 0.3651, 0.1904, 0.7466], ["O", 0.6448, 0.8295, 0.7937], ["N", 0.3115, 0.5917, 0.8344], ["O", 0.7987, 0.803, 0.7385], ["O", 0.5288, 0.2967, 0.5746], ["N", 0.7503, 0.3277, 0.5444], ["Si", 0.7207, 0.8947, 0.7623], ["O", 0.0412, 0.03, 0.8126], ["O", 0.1071, 0.5557, 0.7242], ["O", 0.1789, 0.0403, 0.4562], ["N", 0.8104, 0.0921, 0.9138], ["O", 0.9954, 0.7486, 0.7091], ["O", 0.6427, 0.1243, 0.5507], ["O", 0.9579, 0.1949, 0.9548], ["Si", 0.8602, 0.0792, 0.7437], ["N", 0.8965, 0.3872, 0.9829], ["O", 0.4428, 0.7986, 0.826], ["O", 0.3094, 0.6972, 0.5328], ["O", 0.4998, 0.5103, 0.6502], ["O", 0.7687, 0.4153, 0.4675], ["O", 0.2056, 0.0744, 0.6173], ["N", 0.513, 0.6257, 0.8695], ["O", 0.5355, 0.8449, 0.591], ["O", 0.1876, 0.1961, 0.7993], ["N", 0.2306, 0.9857, 0.771], ["O", 0.3786, 0.9466, 0.6303], ["N", 0.6531, 0.1924, 0.9547], ["Si", 0.9717, 0.5849, 0.5494], ["O", 0.3489, 0.7352, 0.6073], ["N", 0.8183, 0.9945, 0.7828], ["O", 0.3639, 0.371, 0.4484], ["N", 0.2688, 0.2215, 0.9044], ["O", 0.5531, 0.0043, 0.8289], ["O", 0.2972, 0.5192, 0.6716], ["O", 0.5457, 0.3536, 0.8003], ["O", 0.265, 0.5298, 0.4886], ["N", 0.2743, 0.4523, 0.9349], ["Si", 0.4437, 0.3234, 0.8297], ["Si", 0.5524, 0.5572, 0.5255], ["N", 0.0403, 0.1663, 0.8805], ["N", 0.1222, 0.1009, 0.5433], ["N", 0.7225, 0.7666, 0.5588], ["O", 0.3267, 0.3644, 0.8044], ["N", 0.6702, 0.4567, 0.8506], ["O", 0.5622, 0.0091, 0.4852], ["Si", 0.8855, 0.9836, 0.6645], ["O", 0.9753, 0.4074, 0.7601], ["O", 0.9949, 0.0665, 0.4881], ["Si", 0.1311, 0.1186, 0.4919], ["O", 0.6373, 0.6766, 0.6297], ["Si", 0.1765, 0.0583, 0.8098], ["O", 0.2146, 0.2826, 0.5923], ["Si", 0.5242, 0.1098, 0.8573], ["Si", 0.7207, 0.2045, 0.9088], ["Si", 0.9309, 0.8422, 0.7356], ["O", 0.7948, 0.6278, 0.9756], ["Si", 0.1504, 0.4676, 0.9093], ["O", 0.4558, 0.4741, 0.726], ["Si", 0.8258, 0.2263, 0.519], ["N", 0.9396, 0.9197, 0.5477], ["N", 0.1176, 0.6685, 0.6524], ["Si", 0.2666, 0.9973, 0.6512], ["N", 0.713, 0.2167, 0.6198], ["O", 0.8952, 0.9016, 0.8529], ["Si", 0.357, 0.6379, 0.5734], ["N", 0.5049, 0.6291, 0.5635], ["N", 0.7346, 0.173, 0.4829], ["N", 0.2693, 0.5283, 0.5896], ["O", 0.1387, 0.4979, 0.7972], ["O", 0.8474, 0.7869, 0.919], ["O", 0.2473, 0.7571, 0.9285]]}, "structure_after_r2scan": {"lattice_angstrom": [[11.814, 0.0, 0.0], [0.0, 11.814, 0.0], [0.0, 0.0, 33.724]], "sites_fractional": [["Ga", 0.0378, 0.0057, 0.4317], ["Ga", 0.2409, 0.2752, 0.4327], ["Ga", 0.0019, 0.4849, 0.4198], ["Ga", 0.249, 0.7699, 0.4361], ["Ga", 0.4449, 0.9571, 0.4554], ["Ga", 0.7417, 0.2795, 0.4424], ["Ga", 0.4905, 0.4702, 0.4315], ["Ga", 0.7537, 0.7913, 0.4408], ["As", 0.1295, 0.3732, 0.3815], ["Sb", 0.3667, 0.1142, 0.4022], ["As", 0.126, 0.8679, 0.3883], ["Sb", 0.3791, 0.6305, 0.395], ["As", 0.6198, 0.3619, 0.391], ["Sb", 0.881, 0.1383, 0.3991], ["As", 0.6097, 0.8849, 0.3996], ["Sb", 0.8598, 0.6331, 0.3966], ["Ga", 0.0049, 0.2417, 0.3468], ["Ga", 0.2423, 0.0041, 0.3502], ["Ga", 0.0032, 0.7437, 0.3491], ["Ga", 0.25, 0.5117, 0.3477], ["Ga", 0.497, 0.2329, 0.3514], ["Ga", 0.7433, 0.0055, 0.3539], ["Ga", 0.5157, 0.7515, 0.3511], ["Ga", 0.7356, 0.4993, 0.3504], ["As", 0.125, 0.125, 0.3065], ["Sb", 0.375, 0.375, 0.3065], ["As", 0.125, 0.625, 0.3065], ["Sb", 0.375, 0.875, 0.3065], ["As", 0.625, 0.125, 0.3065], ["Sb", 0.875, 0.375, 0.3065], ["As", 0.625, 0.625, 0.3065], ["Sb", 0.875, 0.875, 0.3065], ["Ga", 0.0087, 0.0, 0.2627], ["Ga", 0.2413, 0.25, 0.2627], ["Ga", 0.0087, 0.5, 0.2627], ["Ga", 0.2413, 0.75, 0.2627], ["Ga", 0.5087, 0.0, 0.2627], ["Ga", 0.7413, 0.25, 0.2627], ["Ga", 0.5087, 0.5, 0.2627], ["Ga", 0.7413, 0.75, 0.2627], ["As", 0.125, 0.375, 0.2189], ["Sb", 0.375, 0.125, 0.2189], ["As", 0.125, 0.875, 0.2189], ["Sb", 0.375, 0.625, 0.2189], ["As", 0.625, 0.375, 0.2189], ["Sb", 0.875, 0.125, 0.2189], ["As", 0.625, 0.875, 0.2189], ["Sb", 0.875, 0.625, 0.2189], ["Ga", 0.0087, 0.25, 0.1751], ["Ga", 0.2413, 0.0, 0.1751], ["Ga", 0.0087, 0.75, 0.1751], ["Ga", 0.2413, 0.5, 0.1751], ["Ga", 0.5087, 0.25, 0.1751], ["Ga", 0.7413, 0.0, 0.1751], ["Ga", 0.5087, 0.75, 0.1751], ["Ga", 0.7413, 0.5, 0.1751], ["As", 0.125, 0.125, 0.1314], ["Sb", 0.375, 0.375, 0.1314], ["As", 0.125, 0.625, 0.1314], ["Sb", 0.375, 0.875, 0.1314], ["As", 0.625, 0.125, 0.1314], ["Sb", 0.875, 0.375, 0.1314], ["As", 0.625, 0.625, 0.1314], ["Sb", 0.875, 0.875, 0.1314], ["Ga", 0.0074, 0.0017, 0.089], ["Ga", 0.249, 0.2436, 0.0865], ["Ga", 0.0274, 0.4902, 0.089], ["Ga", 0.2474, 0.7391, 0.0867], ["Ga", 0.5134, 0.0005, 0.0859], ["Ga", 0.7345, 0.2519, 0.0855], ["Ga", 0.512, 0.4986, 0.0863], ["Ga", 0.7313, 0.7564, 0.0892], ["As", 0.1425, 0.3691, 0.0411], ["Sb", 0.4022, 0.1479, 0.0399], ["As", 0.1346, 0.8869, 0.0487], ["Sb", 0.3794, 0.6098, 0.0374], ["As", 0.6362, 0.3902, 0.0409], ["Sb", 0.8584, 0.1115, 0.0425], ["As", 0.6412, 0.8875, 0.0426], ["Sb", 0.8866, 0.6292, 0.0564], ["Ga", 0.9704, 0.2826, 0.0131], ["Ga", 0.2897, 0.9808, 0.0132], ["Ga", 0.0125, 0.7568, 0.0144], ["Ga", 0.2956, 0.4471, 0.9895], ["Ga", 0.5431, 0.2763, 0.987], ["Ga", 0.7697, 0.1075, 0.9706], ["Ga", 0.4835, 0.7927, 0.0123], ["Ga", 0.7955, 0.5017, 0.0043], ["N", 0.4356, 0.3875, 0.8776], ["Si", 0.5468, 0.7469, 0.8974], ["Si", 0.1114, 0.7257, 0.9232], ["O", 0.9337, 0.29, 0.5012], ["Si", 0.3942, 0.8635, 0.5966], ["N", 0.4857, 0.5052, 0.4882], ["O", 0.0473, 0.7289, 0.9654], ["O", 0.5332, 0.1199, 0.6907], ["O", 0.106, 0.3958, 0.5416], ["Si", 0.9751, 0.4682, 0.6344], ["Si", 0.4182, 0.663, 0.828], ["O", 0.9735, 0.9772, 0.925], ["O", 0.0901, 0.6084, 0.5308], ["Si", 0.2281, 0.4833, 0.8298], ["O", 0.6152, 0.8355, 0.8699], ["Si", 0.0424, 0.8253, 0.5519], ["Si", 0.4266, 0.2543, 0.5449], ["O", 0.3431, 0.1507, 0.5585], ["Si", 0.1202, 0.2763, 0.8905], ["O", 0.4331, 0.0791, 0.895], ["Si", 0.0789, 0.8158, 0.6417], ["O", 0.6135, 0.4735, 0.9214], ["Si", 0.7663, 0.4431, 0.5168], ["Si", 0.0247, 0.6311, 0.6936], ["O", 0.9737, 0.8482, 0.7815], ["Si", 0.598, 0.5892, 0.665], ["Si", 0.2568, 0.2767, 0.7722], ["Si", 0.2263, 0.4009, 0.5674], ["N", 0.3369, 0.8516, 0.4738], ["O", 0.0961, 0.5991, 0.9073], ["Si", 0.091, 0.4572, 0.7565], ["Si", 0.2166, 0.1533, 0.5791], ["N", 0.0512, 0.469, 0.4703], ["N", 0.7988, 0.3344, 0.9072], ["N", 0.92, 0.9835, 0.7144], ["Si", 0.8596, 0.3277, 0.758], ["O", 0.3346, 0.9065, 0.5553], ["O", 0.8119, 0.8229, 0.4882], ["Si", 0.6051, 0.736, 0.5878], ["Si", 0.8174, 0.4439, 0.6794], ["Si", 0.2824, 0.8289, 0.52], ["O", 0.9085, 0.1155, 0.6462], ["Si", 0.4087, 0.1904, 0.6969], ["O", 0.1789, 0.3565, 0.7442], ["O", 0.6781, 0.5419, 0.5293], ["Si", 0.3442, 0.3465, 0.9173], ["Si", 0.8219, 0.8171, 0.5369], ["Si", 0.5513, 0.8728, 0.8296], ["Si", 0.6035, 0.1264, 0.5053], ["O", 0.9134, 0.2008, 0.7568], ["O", 0.9372, 0.7236, 0.547], ["O", 0.2331, 0.0449, 0.8544], ["O", 0.1088, 0.4475, 0.6377], ["O", 0.2716, 0.9844, 0.9287], ["N", 0.8869, 0.3563, 0.643], ["N", 0.3948, 0.3091, 0.6736], ["Si", 0.5386, 0.4949, 0.8804], ["Si", 0.7342, 0.4589, 0.8949], ["O", 0.6268, 0.9584, 0.7316], ["Si", 0.9757, 0.0515, 0.538], ["N", 0.1719, 0.403, 0.8671], ["Si", 0.8331, 0.226, 0.6349], ["Si", 0.357, 0.4402, 0.4927], ["O", 0.5799, 0.6418, 0.7096], ["Si", 0.1323, 0.5782, 0.486], ["O", 0.6345, 0.7118, 0.9321], ["O", 0.7016, 0.4993, 0.6658], ["Si", 0.9275, 0.9494, 0.8106], ["N", 0.924, 0.5421, 0.6749], ["Si", 0.9326, 0.8704, 0.8975], ["Si", 0.2863, 0.0665, 0.741], ["O", 0.427, 0.194, 0.8323], ["O", 0.4772, 0.6304, 0.785], ["O", 0.7972, 0.3645, 0.7172], ["O", 0.7362, 0.9867, 0.664], ["N", 0.3393, 0.3692, 0.5355], ["O", 0.8063, 0.5739, 0.9033], ["O", 0.4937, 0.2165, 0.5041], ["Si", 0.7692, 0.6793, 0.9326], ["Si", 0.6513, 0.0526, 0.6973], ["Si", 0.9175, 0.3358, 0.9392], ["N", 0.1494, 0.2541, 0.4786], ["Si", 0.6592, 0.4205, 0.8033], ["O", 0.1027, 0.8135, 0.5938], ["Si", 0.058, 0.3512, 0.4986], ["O", 0.8829, 0.5143, 0.5228], ["Si", 0.2933, 0.0861, 0.8952], ["Si", 0.9461, 0.1096, 0.9133], ["N", 0.0496, 0.3708, 0.9249], ["Si", 0.199, 0.5543, 0.6394], ["Si", 0.3318, 0.8606, 0.9386], ["O", 0.7684, 0.3408, 0.7937], ["O", 0.6489, 0.5101, 0.767], ["O", 0.4134, 0.3357, 0.9623], ["O", 0.7448, 0.1358, 0.7185], ["O", 0.1414, 0.8437, 0.5194], ["O", 0.1301, 0.6814, 0.4553], ["O", 0.6197, 0.1919, 0.8729], ["O", 0.9522, 0.8836, 0.6443], ["O", 0.4451, 0.8212, 0.9164], ["Si", 0.4029, 0.4456, 0.6818], ["N", 0.3688, 0.8704, 0.9873], ["N", 0.3085, 0.071, 0.6918], ["Si", 0.5343, 0.567, 0.7477], ["O", 0.8778, 0.1379, 0.5519], ["O", 0.0488, 0.8017, 0.8905], ["Si", 0.6527, 0.2456, 0.578], ["O", 0.1696, 0.9004, 0.6625], ["O", 0.9569, 0.5412, 0.5939], ["N", 0.3527, 0.1951, 0.7479], ["O", 0.6344, 0.8352, 0.7944], ["N", 0.301, 0.5957, 0.8367], ["O", 0.7908, 0.8069, 0.7403], ["O", 0.5233, 0.2975, 0.5757], ["N", 0.7472, 0.3265, 0.5464], ["Si", 0.7118, 0.8996, 0.7631], ["O", 0.0313, 0.0366, 0.8148], ["O", 0.0958, 0.5615, 0.726], ["O", 0.1757, 0.0404, 0.4575], ["N", 0.8, 0.0992, 0.9142], ["O", 0.9867, 0.7536, 0.7103], ["O", 0.6381, 0.1254, 0.5521], ["O", 0.9455, 0.1993, 0.9561], ["Si", 0.8506, 0.0841, 0.7444], ["N", 0.8862, 0.3898, 0.9845], ["O", 0.4322, 0.8039, 0.8276], ["O", 0.3026, 0.6985, 0.5343], ["O", 0.4895, 0.5162, 0.652], ["O", 0.7581, 0.4162, 0.4697], ["O", 0.2002, 0.0791, 0.6184], ["N", 0.5028, 0.6315, 0.8711], ["O", 0.5271, 0.8488, 0.5906], ["O", 0.1784, 0.2022, 0.8019], ["N", 0.2221, 0.9916, 0.7732], ["O", 0.372, 0.9501, 0.6314], ["N", 0.647, 0.2013, 0.9564], ["Si", 0.9666, 0.5844, 0.5497], ["O", 0.3417, 0.7388, 0.6087], ["N", 0.8087, 0.9999, 0.7838], ["O", 0.362, 0.372, 0.4499], ["N", 0.2588, 0.2264, 0.9068], ["O", 0.5418, 0.0095, 0.8301], ["O", 0.2875, 0.5242, 0.6735], ["O", 0.5357, 0.3581, 0.8018], ["O", 0.2593, 0.5314, 0.4887], ["N", 0.2651, 0.4586, 0.9361], ["Si", 0.4328, 0.3289, 0.8307], ["Si", 0.547, 0.5594, 0.5274], ["N", 0.0304, 0.1732, 0.882], ["N", 0.1168, 0.102, 0.5441], ["N", 0.7161, 0.7665, 0.5607], ["O", 0.3158, 0.3708, 0.8057], ["N", 0.6601, 0.4627, 0.8514], ["O", 0.5569, 0.0091, 0.4873], ["Si", 0.8778, 0.9875, 0.6654], ["O", 0.9633, 0.4138, 0.7616], ["O", 0.9907, 0.066, 0.4886], ["Si", 0.1264, 0.1195, 0.4927], ["O", 0.6252, 0.685, 0.632], ["Si", 0.167, 0.064, 0.8116], ["O", 0.2078, 0.2855, 0.593], ["Si", 0.5122, 0.1153, 0.8581], ["Si", 0.7096, 0.2107, 0.9094], ["Si", 0.9226, 0.8474, 0.7368], ["O", 0.7861, 0.6358, 0.9771], ["Si", 0.141, 0.4735, 0.9105], ["O", 0.445, 0.4786, 0.7277], ["Si", 0.8213, 0.2261, 0.5202], ["N", 0.9334, 0.9191, 0.5482], ["N", 0.1092, 0.6723, 0.6537], ["Si", 0.2596, 0.0003, 0.6522], ["N", 0.7036, 0.2184, 0.6221], ["O", 0.8867, 0.907, 0.8541], ["Si", 0.3499, 0.6405, 0.5751], ["N", 0.4978, 0.6311, 0.5654], ["N", 0.7293, 0.1736, 0.4843], ["N", 0.2606, 0.5313, 0.591], ["O", 0.1266, 0.5011, 0.799], ["O", 0.8409, 0.7918, 0.9208], ["O", 0.2408, 0.7619, 0.9296]]}, "definitions": "The barrier for holes is the channel's valence edge less the insulator's, and that for electrons is the insulator's conduction edge less the channel's. By our own rule, the glass's valence edge passes over one filled level for every 20 anions, which in oxides usually puts it 0.2 to 0.7 eV under the highest, and with nitrogen can put it further. Its conduction edge passes over up to as many empty levels that are spread over fewer than ten atoms.", "run_times": ["r²SCAN and HSE06 on the channel's crystal in our DFT code (8 atoms): 91 s on 16 vCPUs (AMD EPYC).", "melt, quench and vibrations of the glass with PET-MAD, 6 runs (118 atoms): 2,823 to 2,901 s each on 4 vCPUs (AMD EPYC).", "r²SCAN relaxation of the glass in our DFT code, 6 runs (118 atoms): 81 to 374 s each on 16 vCPUs (AMD EPYC, Intel Xeon).", "levels of the glass in our DFT code, once with HSE06 and twice with dielectric-dependent PBE0, 6 runs (118 atoms): 159 to 203 s each on 16 vCPUs (AMD EPYC).", "melt and quench of the insulator on the channel with PET-MAD, 10 runs (268 atoms): 738 to 1,572 s each on 16 vCPUs (AMD EPYC, Intel Xeon).", "r²SCAN relaxation of the stack in our DFT code, 10 runs (268 atoms): 300 to 610 s each on 16 vCPUs (AMD EPYC, Intel Xeon)."]}